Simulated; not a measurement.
{"formula": "Sc4NiGa", "space_group": "P2_1/m", "property": "optical response and colour of a metal", "method": {"name": "r²SCAN", "program": "dft", "known_error": "In our tests on 21 metals, its reflectance near 633 nm missed the measured one by 4 percentage points in the median, but by 19 to 28 in copper, TiN and AuAl₂, and in an earlier test by 38 in VN."}, "notes": ["The spectrum is that of independent particles, without local fields or spin–orbit coupling. The free electrons' damping isn't calculated, but taken as 0.1 eV. The transitions between bands are smeared by 0.1 eV, and their lifetimes, which would smooth peaks and dips, are left out.", "A reflectance is a flat surface's at normal incidence, and the colour is that of its mirror reflection in daylight. They and ε are means over polarisations. The film is free-standing and has that mean ε, and the sunlight is AM1.5G. The sphere is far smaller than the wavelength, and a value for a range is a mean over photon energy.", "The lowest plasmon is taken as the first energy at which ε₁ rises through zero with an ε₂ under 2, or under 5 if that zero is sharp. The strongest peak of energy loss can lie far higher. Over 8 eV ε₁ often grazes zero, so the plasmon can be many eV wide, and another zero could have counted. Its energy hasn't been tested against measurement."], "structure": {"cell": {"a": 4.75, "b": 6.331, "c": 7.895, "beta": 97.13}, "sites": [["Sc", "2e", 0.1716, 0.25, 0.0652], ["Sc", "2e", 0.7739, 0.25, 0.6069], ["Sc", "4f", 0.3125, 0.5077, 0.76], ["Ni", "2e", 0.6813, 0.25, 0.9296], ["Ga", "2e", 0.2336, 0.25, 0.4195]], "relaxed_in": "r²SCAN", "starting_structure": "a calculated one from the Alexandria database"}, "values": {"unscreened_plasma_energy_of_free_electrons_eV": 1.98, "least_unscreened_plasma_energy_over_polarisations_eV": 1.83, "polarisation_of_plasmon_and_onset": "in the direction in which the crystal conducts best", "lowest_plasmon_eV": 13.26, "interband_onset_eV": null, "reflectance_percent": {"450 nm": 45, "550 nm": 47, "633 nm": 52, "650 nm": 52}, "permittivity_at_633_nm": {"ε1": -0.27, "ε2": 18}, "interband_ε2": {"0.5 eV": 52, "0.75 eV": 40, "1 eV": 36, "1.25 eV": 29, "1.5 eV": 24, "2 eV": 17, "3 eV": 13, "5 eV": 7.0}, "plasmonic_quality_−ε1/ε2_at_633_nm": 0.02, "colour_CIELAB": {"L*": 75, "a*": 4, "b*": 3, "C*": 5}, "sunlight_absorbed_by_an_opaque_piece_percent": 46, "daylight_through_a_10_nm_film_percent": 30, "width_of_hyperbolic_range_eV": 0.0, "absorption_of_a_small_sphere_in_water_um2_per_um3": {"400 to 700 nm": 17, "700 to 1350 nm": 5.6}, "mean_interband_ε2_from_800_to_2500_nm": 35}, "ground_state": {"method": "r²SCAN", "program": "dft", "energy_above_hull_meV_per_atom": 77, "magnetic_order": "none"}, "notes_on_the_results": {"notes": ["The free electrons' plasma energy is 1.98 eV (2.1 at 12° from a, 2.0 along b and 1.8 at 19° from c). The plasmon is given for light polarised in the direction in which the crystal conducts best. That polarisation's ε₁ first rises through zero at 0.31 eV, but with an ε₂ of 82 that is too damped to count as a plasmon. The lowest zero that is sharp, or has little loss, is the plasmon at 13.26 eV.", "For light polarised in the direction in which the crystal conducts best, the ε₂ of the transitions between bands is already over 1 at 0.3 eV, the lowest energy that is looked at, so no onset is given. A clear window, in which it stays under 1 just above the plasmon, is looked for only where the plasmon lies under 5 eV.", "At 633 nm, by axis, ε is −2.1 + 19i at 32° from a, 0.25 + 19i at 39° from c and 1.0 + 15i along b. Depending on the polarisation, the reflectance runs from 48 to 55%, a contrast of 7 points.", "The absorption of a small sphere of it in water has no strong, clear peak between 0.5 and 5 eV, but rises to 72 μm² per μm³ by 5 eV. The sphere's plasmon needs ε₁ near −3.5 and a small ε₂.", "From 2.86 eV to 3.50 eV, ε₁ is negative for one polarisation and positive for another, and that is the widest of several such stretches. But to count as hyperbolic it has to be larger in size than ε₂ in both, and no such range is 0.05 eV wide. Within that stretch it comes nearest at 3.30 eV, where ε is −1.5 + 14i at 23° from a and 1.2 + 11i along b."]}, "run_times": {"this_property": ["r²SCAN single point with independent-particle optics (12 atoms, 270 k-points, 135-point k-mesh for the optics, 194 bands, k·p interpolation between the k-points): 41 s on 16 vCPUs (AMD EPYC)."]}}